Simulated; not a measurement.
{"formula": "Mg2C", "space_group": "Fm-3m", "property": "pair of antisites", "of": {"defect": "C and Mg on each other's sites", "ends_as": "another defect, in which an exchanged atom lies far from the site that it was given", "charge": 0}, "method": {"name": "r²SCAN supercell, relaxed in a fixed cell", "program": "dft", "known_error": "It wasn't checked against measurement; in seven tests a larger cell changed it by up to 0.34 eV, and may change it by more where the two atoms aren't neighbours or leave their sites."}, "notes": ["Two nearby atoms of unlike elements, from among C and Mg, were exchanged in a supercell of 60 atoms that repeats every 10.1 Å, and all atoms were relaxed in the fixed cell.", "Only the neutral defect was calculated, though in a crystal with a gap a charged one may cost less.", "The remaining notes are on the crystal's structure and ground state.", "The gap in r²SCAN is typically 20 to 30% too narrow, by our tests."], "caution": "Some of these results are doubtful; see the notes after them.", "values": {"energy_to_exchange_two_nearby_atoms_eV": 5.07}, "structure": {"cell": {"a": 5.422}, "sites": [["Mg", "8c", 0.25, 0.25, 0.25], ["C", "4a", 0, 0, 0]], "relaxed_in": "r²SCAN", "starting_structure": "a calculated one from the Materials Cloud three-dimensional crystals database, as copied in the data set Massive Atomic Diversity"}, "ground_state": {"method": "r²SCAN", "program": "dft", "energy_above_hull_meV_per_atom": 161, "magnetic_order": "none"}, "notes_on_the_results": {"notes": ["The pair is C–Mg (2.35 Å), whose exchange takes 5.07 eV.", "The exchanged C ends 1.6 Å from the site that it was given, so the energy is that of what the swap turns into, and not of a plain pair of antisites. The distances that shorten by 0.4 Å or more, to under 3.6 Å, are 1 C–C from 2.35 to 1.37 Å, 1 Mg–Mg from 4.50 to 2.65 Å, 7 Mg–Mg from 3.83 to 2.92 Å, 3 Mg–Mg from 3.83 to 3.03 Å, 2 Mg–Mg from 3.83 to 3.16 Å, 2 C–Mg from 3.83 to 2.56 Å and 7 more, which may include new bonds. Besides, 4 Mg and 1 C move by 0.7 to 1.7 Å.", "The crystal's gap in r²SCAN is 1.11 eV, and the swap leaves 4.0 electrons in it, about 0.7 eV above the valence band.", "A learned potential (PET-OMat) gave DFT its first guess, and found no other low minimum by pushing the atoms around this pair, leaving aside any in which it goes back. The relaxation kept any symmetry that the pair has, which may be all that stops its atoms from going back."]}, "run_times": {"this_property": ["The learned potential PET-OMat, relaxations of a supercell with an antisite pair (60 atoms, 1 defect position): 62 s on 16 vCPUs (AMD EPYC).", "r²SCAN relaxation in a fixed cell, 3 runs (60 atoms, 2×2×2 k-mesh): from 23 s (7 steps) to 91 s (spin-polarised, 9 steps) on 16 vCPUs (AMD EPYC), summing to 2.4 min.", "r²SCAN single point, 3 runs (60 atoms, spin-polarised): from 44 s (2×2×2 k-mesh) to 1.8 min (3×3×3 k-mesh) on 16 vCPUs (AMD EPYC), summing to 3.3 min.", "r²SCAN single point, 2 runs (3 atoms): 3 s (540 k-points) and 4 s (160 k-points) on 4 vCPUs (AMD EPYC).", "Together these used 1.8 vCPU-hours.", "Its runs, timed or not, include those on the perfect crystal."]}}